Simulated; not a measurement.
{"formula": "CoSbS", "space_group": "Pbca", "property": "self-trapping of a carrier as a small polaron", "of": {"carrier": "hole"}, "method": {"name": "r²SCAN supercell at one k-point, searched from several distortions in PBEsol, with the carrier's self-interaction avoided by taking its energy from an orbital of the distorted, neutral cell and its forces from a run with a twentieth of it", "program": "VASP 6.6.1, with our DFT code for the permittivities", "known_error": "In 34 cases in oxides and halides, of which only three were free holes, it agreed with measurement on whether a carrier traps itself."}, "notes": ["The values leave out spin–orbit coupling."], "caution": "The crystal's structure or ground state is in some doubt; see the notes after the results.", "values": {"trapping_energy_eV": 0.0}, "structure": {"cell": {"a": 5.845, "b": 5.924, "c": 11.669}, "sites": [["Co", "8c", 0.0152, 0.1801, 0.1401], ["Sb", "8c", 0.1297, 0.1916, 0.9305], ["S", "8c", 0.1254, 0.5563, 0.1859]], "relaxed_in": "r²SCAN", "starting_structure": "a calculated one from the Materials Project"}, "ground_state": {"method": "r²SCAN", "program": "our DFT code", "energy_above_hull_meV_per_atom": 50, "magnetic_order": "none"}, "notes_on_the_results": {"notes": ["The supercell has 96 atoms, and its images lie 11.8 Å apart. In that cell, at one mean-value k-point, away from Γ, VASP relaxed four starting distortions with PBEsol, in which none bound the hole, and then the likeliest of them with r²SCAN. In r²SCAN, at that k-point, the undistorted cell's highest filled orbital is 58% on Co, 22% on Sb and 20% on S, counting only what lies within spheres about the atoms.", "No self-trapped hole was found. From the likeliest starting structure it spread too far to count as localised in both functionals, even when the forces that it exerts on the atoms were artificially increased. So the trapping energy is given as 0. A large polaron, wider than the cell, isn't ruled out.", "A starting distortion around a single atom was calculated for Co, S and Sb. Co is kept low-spin, though a hole may really make it high-spin.", "The remaining notes are on the crystal's structure and ground state.", "The crystal lies 50 meV per atom above another structure of this formula, a measured one (COD 9004094) in space group Pbca too but with its atoms arranged differently.", "In r²SCAN, a gap as narrow as this crystal's is often half the real one, or less."]}, "run_times": {"this_property": ["Our DFT code, r²SCAN single point (24 atoms, 24 k-points): 30 s on 4 vCPUs (Intel Xeon).", "Our DFT code, r²SCAN DFPT Γ-point phonons, permittivity and Born charges with their ground state (24 atoms, 100 k-points, further k-points of its own for the field's response): 8.1 min on 16 vCPUs (Intel Xeon)."]}}